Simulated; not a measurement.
{"formula": "Ba2Pd4ZnGe3", "space_group": "P-4m2", "property": "optical response and colour of a metal", "method": {"name": "r²SCAN", "program": "dft", "known_error": "In our tests on 21 metals, its reflectance near 633 nm missed the measured one by 4 percentage points in the median, but by 19 to 28 in copper, TiN and AuAl₂, and in an earlier test by 38 in VN."}, "notes": ["The spectrum is that of independent particles, without local fields or spin–orbit coupling. The free electrons' damping isn't calculated, but taken as 0.1 eV. The transitions between bands are smeared by 0.1 eV, and their lifetimes, which would smooth peaks and dips, are left out.", "A reflectance is a flat surface's at normal incidence, and the colour is that of its mirror reflection in daylight. They and ε are means over polarisations. The film is free-standing and has that mean ε, and the sunlight is AM1.5G. The sphere is far smaller than the wavelength, and a value for a range is a mean over photon energy.", "The lowest plasmon is taken as the first energy at which ε₁ rises through zero with an ε₂ under 2, or under 5 if that zero is sharp. The strongest peak of energy loss can lie far higher. Over 8 eV ε₁ often grazes zero, so the plasmon can be many eV wide, and another zero could have counted. Its energy hasn't been tested against measurement."], "values": {"unscreened_plasma_energy_of_free_electrons_eV": 4.17, "least_unscreened_plasma_energy_over_polarisations_eV": 3.13, "polarisation_of_plasmon_and_onset": "across c", "lowest_plasmon_eV": 11.98, "interband_onset_eV": null, "reflectance_percent": {"450 nm": 39, "550 nm": 61, "633 nm": 61, "650 nm": 61}, "permittivity_at_633_nm": {"ε1": -7.0, "ε2": 13}, "interband_ε2": {"0.5 eV": 73, "0.75 eV": 51, "1 eV": 32, "1.25 eV": 21, "1.5 eV": 18, "2 eV": 13, "3 eV": 6.2, "5 eV": 6.1}, "plasmonic_quality_−ε1/ε2_at_633_nm": 0.53, "colour_CIELAB": {"L*": 81, "a*": -3, "b*": 19, "C*": 19}, "sunlight_absorbed_by_an_opaque_piece_percent": 38, "daylight_through_a_10_nm_film_percent": 41, "width_of_hyperbolic_range_eV": 0.0, "absorption_of_a_small_sphere_in_water_um2_per_um3": {"400 to 700 nm": 32, "700 to 1350 nm": 6.0}, "mean_interband_ε2_from_800_to_2500_nm": 36}, "structure": {"cell": {"a": 4.517, "c": 10.293}, "sites": [["Ba", "2g", 0, 0.5, 0.2525], ["Pd", "1a", 0, 0, 0], ["Pd", "1b", 0.5, 0.5, 0], ["Pd", "2g", 0, 0.5, 0.6242], ["Zn", "1c", 0.5, 0.5, 0.5], ["Ge", "1d", 0, 0, 0.5], ["Ge", "2g", 0, 0.5, 0.8831]], "relaxed_in": "r²SCAN", "starting_structure": "a calculated one from the Alexandria database"}, "ground_state": {"method": "r²SCAN", "program": "dft", "energy_above_hull_meV_per_atom": 64, "magnetic_order": "none"}, "notes_on_the_results": {"notes": ["The free electrons' plasma energy is 4.17 eV (4.6 across c and 3.1 along c). The plasmon is given for light polarised across c, where the crystal conducts best. That polarisation's ε₁ first rises through zero at 3.03 eV, but with an ε₂ of 7.0 that is too damped to count as a plasmon. The lowest zero that is sharp, or has little loss, is the plasmon at 11.98 eV.", "For light polarised across c, the ε₂ of the transitions between bands is already over 1 at 0.3 eV, the lowest energy that is looked at, so no onset is given. A clear window, in which it stays under 1 just above the plasmon, is looked for only where the plasmon lies under 5 eV.", "At 633 nm, by axis, ε is −5.4 + 15i across c and −10 + 9.1i along c. Depending on the polarisation, it reflects 57% across c and 69% along c, a contrast of 12 points.", "Between 0.5 and 5 eV, a small sphere of it in water absorbs with its most prominent peak at 2.65 eV, where its cross-section for each volume is 46 μm² per μm³ and ε is −2.7 + 4.7i for the polarisation that absorbs most. By 5 eV that cross-section has risen further, to 61. The sphere's plasmon needs ε₁ near −3.5 and a small ε₂.", "From 3.17 eV to 3.87 eV, ε₁ is negative for one polarisation and positive for another, and that is the widest of several such stretches. But to count as hyperbolic it has to be larger in size than ε₂ in both, and no such range is 0.05 eV wide. Within that stretch it comes nearest at 3.72 eV, where ε is −0.38 + 6.6i across c and 2.9 + 4.6i along c."]}, "run_times": {"this_property": ["r²SCAN single point with independent-particle optics (10 atoms, 294 k-points, 147-point k-mesh for the optics, 167 bands, k·p interpolation between the k-points): 1.9 min on 4 vCPUs (AMD EPYC)."]}}